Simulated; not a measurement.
{"title": "CBr₄(g) → CBr₃* + Br*, at the two atoms of one dimer (bare As and bare As) on GaAs(001)-β2(2×4)", "sort": "dissociative adsorption", "process": "epitaxy on GaAs from the vapour, or its doping, pretreatment or contamination", "equation": "CBr₄(g) → CBr₃* + Br*", "surface": "GaAs(001)-β2(2×4): two As dimers on top and one in a trench. It is clean. The site is the two atoms of one dimer (As and As), which are bare. That dimer is a top one. In the equation, * marks a group on the surface.", "molecules": ["carbon tetrabromide"], "series": [{"series": "dissociative adsorption, as the face changes (reaction: CBr₄(g) → CBr₃* + Br*; crystal: GaAs; cover of the other sites: none)", "what_changes": "the face", "here": "(001)-β2(2×4), at the two atoms of one dimer (bare As and bare As)"}, {"series": "dissociative adsorption, as the reaction changes (crystal: GaAs; face: (001)-β2(2×4); cover of the other sites: none; at the two atoms of one dimer (bare As and bare As))", "what_changes": "the reaction", "here": "CBr₄(g) → CBr₃* + Br*"}, {"series": "dissociative adsorption, as the crystal changes (reaction: CBr₄(g) → CBr₃* + Br*; face: (001)-β2(2×4); cover of the other sites: none; at the two atoms of one dimer (bare As and bare As))", "what_changes": "the crystal", "here": "GaAs"}, {"series": "dissociative adsorption, as the site changes (reaction: CBr₄(g) → CBr₃* + Br*; crystal: GaAs; face: (001)-β2(2×4); cover of the other sites: none)", "what_changes": "the site", "here": "at the two atoms of one dimer (bare As and bare As)"}], "method": {"slab": "The slab has 7 atomic layers, and was built at the bulk's r²SCAN+rVV10 lattice constants. Its lowest two layers are held, as is the underside's ending of H on three dangling bonds in four. The top's reconstruction and cover were chosen, and weren't tested against others. For this record DFT relaxed all but the 56 held atoms of the slab's 124 (Ga₄₄As₅₆H₂₄), in a periodic cell of 15.97 by 15.97 Å at 90° (2.55 nm²) that is 27.5 Å high.", "dft": "Plane-wave PAW DFT in our DFT code, with a cutoff of 510 eV (around which the plane waves fade out), the single k-point (0.25, 0.25), Gaussian smearing of 0.02 eV and a dipole correction. Each gas is one molecule in a box, at the same cutoff. Structures were converged on r²SCAN+rVV10's own forces, to 0.03 eV/Å unless a doubt says otherwise, by our optimiser, in which a learned potential only chooses the next point. Each energy is then a single point with a search for lower electronic states, magnetic ones included. The values in HSE06-D3(BJ), rev-vdW-DF2, RPBE and ωB97M-V are such single points on r²SCAN+rVV10's structures, and not those methods' own minima or saddles. RPBE has no dispersion term, so can put a state that dispersion binds, as it does a large adsorbed molecule, far too high.", "search": "Paths were searched with the potential PET-MAD (PET-MAD-S 1.6, learned from r²SCAN without spin), with D3(BJ) added. From 2 choices of reacting atoms it relaxed 282 poses with the bonds half made, tried to climb from 1 of them to saddles, and drove the bonds from 30 other starts, and found 10 paths, repeats included. 2 of the lowest paths were then tried in DFT. A path, or another reaction altogether, may exist.", "zero_point_terms": "They are harmonic, from the vibrations of 11 atoms at and around the reacting bonds, with all the others held. Each is for r²SCAN+rVV10's own states, and needn't suit a method whose value is between others. ", "warnings": "The optimiser's points go through the program's interface for dynamics, which can warn of a trajectory's energy whenever the search jumps to an unrelated structure. A real change of electronic state at a given structure shows against its single point, and is then listed as a doubt."}, "known_errors": ["This sort of step missed our check against measurements. Against 3 measured activation energies of hydrides' and HCl's sticking on Si(001) and Ge(001), with zero-point terms added and the lowest of our mechanisms for each, r²SCAN+rVV10 was off by 0.33 eV on average (98% of their mean size), and too low in each. On the same structures the error was 0.26 eV (77%) in HSE06-D3(BJ), 0.21 eV (62%) in rev-vdW-DF2, 0.19 eV (57%) in RPBE. An apparent activation energy of sticking is only a rough measure of the saddle's energy from the gas.", "In 94 random steps of this kind, a second search with two to four times the tries found a path more than 0.1 eV lower, or one with no barrier, in 6, where barriers averaged 1.0 eV. Six slower ones hadn't ended, and neither search can find a mechanism that wasn't among its routes.", "On our structures, mostly of non-metals, VASP's single points repeated 133 of r²SCAN+rVV10's barriers to 0.008 eV on average (1% of their mean size), and 159 reaction energies to 0.012 eV (1%). A finer k-mesh moved such values by under 0.01 eV on average (under 1%), and by 0.17 eV at most.", "Energies are electronic ones, extrapolated to no smearing, with no zero-point, thermal or entropy terms and no spin–orbit coupling. They hold for this slab and coverage, and the slab's size wasn't varied for this case."], "doubts": ["Some of these results are doubtful; see the notes after them."], "reacting_bonds": {"where_the_product's_search_began": "CBr₃ goes to a surface As atom and Br to the other", "bonds_to_form": ["C125–As6", "Br126–As4"], "bonds_to_break": ["C125–Br126"], "bonds_free_to_break_or_stay": ["As4–As6"]}, "outcome": "No path for this step was found, so the barrier is unknown. One search ended thus: “The search hadn't ended after 540 DFT calculations.” The product is the lowest that a separate search with the potential found, relaxed by DFT.", "values": [{"quantity": "barrier", "definition": "No path was found.", "eV": null}, {"quantity": "adsorption energy", "definition": "The energy of the adsorbed complex less that of the reactants apart. It's negative where the gas binds, before it reacts. Only places near the reacting sites were searched.", "eV": {"r²SCAN+rVV10": -0.78, "HSE06-D3(BJ)": -0.94, "rev-vdW-DF2": -0.67, "RPBE": 0.24, "ωB97M-V": -0.45}, "agreement": "The slab's 4 methods with dispersion agree on the sign, and span 0.49 eV, or 63% of r²SCAN+rVV10's value. RPBE, without dispersion, has the opposite sign to r²SCAN+rVV10.", "zero_point_term_to_add_eV": {"r²SCAN+rVV10": 0.0}}, {"quantity": "reaction energy", "definition": "The energy of the surface after the step less that of the reactants apart. It's negative where the step releases energy.", "eV": {"r²SCAN+rVV10": -1.18, "HSE06-D3(BJ)": -1.47, "rev-vdW-DF2": -1.04, "RPBE": 0.15, "ωB97M-V": -1.02}, "agreement": "The slab's 4 methods with dispersion agree on the sign, and span 0.45 eV, or 38% of r²SCAN+rVV10's value. RPBE, without dispersion, has the opposite sign to r²SCAN+rVV10.", "zero_point_term_to_add_eV": {"r²SCAN+rVV10": 0.0}}], "states": {"about": "All of these are r²SCAN+rVV10's, unless a key names another method. An atom's number is its place in the cell, and a bonded neighbour is any atom within about 1.3 times the sum of the covalent radii, which at a saddle can be a mere contact. Energies count from the surface before the step, with any arriving gas far away. Bader's charges are left out where their basins were doubtful, and on a slab with covalent bonds between like atoms, where their signs can mislead. Löwdin's are on another scale, and are too positive by the electrons that their orbitals miss, as their mean shows. A slab's gap and edges are those of the whole thin slab at its k-points, surface states and underside included, so they aren't the material's own. Those points omit Γ, so they can overstate even the slab's gap, and serve only to compare states. Where a molecule has no bound empty level, its LUMO is a state of its box. The dipole is the whole cell's, and is positive where its positive end is on top.", "in_order": [{"state": "the surface before the step", "is": "a minimum", "lengths_Å": {"As4–As6": 2.51}, "bonded_neighbours_Å": {"As4": "Ga14 2.39, Ga13 2.52, As6 2.51", "As6": "Ga17 2.39, Ga16 2.52, As4 2.51"}, "loewdin_charges_e": {"As4": -0.03, "As6": -0.03, "mean of all atoms": 0.03}, "gap_eV": {"r²SCAN+rVV10": 1.57, "HSE06-D3(BJ)": 2.01}, "band_edges_from_the_vacuum_eV": {"r²SCAN+rVV10": {"highest_filled": -5.35, "lowest_empty": -3.77}, "HSE06-D3(BJ)": {"highest_filled": -5.56, "lowest_empty": -3.55}}, "dipole_e_Å": -0.84}, {"state": "the arriving gas", "is": "a molecule of CBr₄", "lengths_Å": {"C125–Br126": 1.94}, "bonded_neighbours_Å": {"C125": "Br126 1.94, Br127 1.94, Br129 1.94, Br128 1.94", "Br126": "C125 1.94"}, "loewdin_charges_e": {"C125": -0.11, "Br126": 0.07, "mean of all atoms": 0.04}, "homo_lumo_gap_eV": {"r²SCAN+rVV10": 3.76, "HSE06-D3(BJ)": 4.81}}, {"state": "the adsorbed complex", "is": "a minimum off the path, the lowest that was found with the gas whole, which may lie at another site", "energy_eV": -0.78, "lengths_Å": {"C125–Br126": 2.09, "Br126–As28": 2.7, "Br127–Ga14": 2.79}, "bonded_neighbours_Å": {"Ga14": "As4 2.41, As31 2.43, As27 2.50, Br127 2.79", "As28": "Ga41 2.48, Ga44 2.49, As24 2.51, Br126 2.70", "C125": "Br129 1.92, Br128 1.94, Br127 2.02, Br126 2.09", "Br126": "C125 2.09, As28 2.70", "Br127": "C125 2.02, Ga14 2.79"}, "loewdin_charges_e": {"Ga14": 0.16, "As28": 0.0, "C125": -0.21, "Br126": 0.03, "Br127": 0.15, "mean of all atoms": 0.03}, "gap_eV": {"r²SCAN+rVV10": 1.46, "HSE06-D3(BJ)": 1.94}, "dipole_e_Å": -0.92, "other_bonds_since_the_reactants": "Ga14–Br127 and As28–Br126 formed"}, {"state": "the surface after the step", "is": "a minimum", "energy_eV": -1.18, "lengths_Å": {"C125–As6": 2.0, "Br126–As4": 2.57, "C125–Br126": 6.02, "As4–As6": 2.7}, "bonded_neighbours_Å": {"As4": "Ga14 2.40, Ga13 2.51, Br126 2.57, As6 2.70", "As6": "C125 2.00, Ga17 2.40, Ga16 2.46, As4 2.70", "C125": "Br129 1.92, Br128 1.96, Br127 2.06, As6 2.00", "Br126": "As4 2.57, As2 2.97"}, "loewdin_charges_e": {"As4": 0.09, "As6": 0.19, "C125": -0.24, "Br126": -0.29, "mean of all atoms": 0.03}, "gap_eV": {"r²SCAN+rVV10": 1.4, "HSE06-D3(BJ)": 1.95}, "band_edges_from_the_vacuum_eV": {"r²SCAN+rVV10": {"highest_filled": -5.38, "lowest_empty": -3.99}, "HSE06-D3(BJ)": {"highest_filled": -5.6, "lowest_empty": -3.65}}, "dipole_e_Å": -0.9, "other_bonds_since_the_reactants": "As2–Br126 and Ga17–Br127 formed"}]}, "structures": {"about": "Positions in Å of the reacting groups and the atoms that hold them, with the vacuum along +z. The slab is periodic in its plane, so two bonded atoms may be printed a cell apart. The minima and saddles are r²SCAN+rVV10's.", "the surface before the step": "As2 8.02 1.24 15.62; As4 8.02 6.72 15.61; As6 8.02 9.23 15.62; Ga13 6.08 6.19 14.10; Ga14 9.47 6.13 13.80; Ga16 6.08 9.78 14.10; Ga17 9.46 9.84 13.82", "the surface after the step": "As2 8.00 1.18 15.65; As4 8.00 6.48 15.71; As6 7.89 9.12 15.14; Ga13 6.05 6.16 14.15; Ga14 9.48 6.06 13.87; Ga16 5.82 9.92 14.09; Ga17 9.68 9.87 13.73; C125 8.81 9.97 16.71; Br126 7.87 4.02 16.48; Br127 10.80 9.68 16.26; Br128 8.51 11.90 16.74; Br129 8.42 9.15 18.41"}, "notes_on_the_results": {"doubts": ["In the adsorbed complex the molecule is bonded to Ga14, outside the named site. So a value that counts from or to that complex isn't this site's own."]}, "run_times": ["relaxations with the learned potential PET-MAD and D3(BJ) (124 atoms): 31 s on 8 vCPUs (AMD EPYC).", "search for the step's paths with the learned potential PET-MAD and D3(BJ), 2 runs (129 atoms): 5,684 to 9,488 s each on 16 vCPUs (AMD EPYC).", "r²SCAN+rVV10 relaxation in our DFT code, with the learned potential PET-MAD choosing the steps, 8 runs (124 to 129 atoms): 113 to 692 s each on 16 vCPUs (AMD EPYC, Intel Xeon, Intel Xeon 6975P-C).", "r²SCAN+rVV10 single point in our DFT code, with a search for lower electronic states, 8 runs (124 to 129 atoms): 259 to 762 s each on 16 vCPUs (AMD EPYC, AMD EPYC 9755, Intel Xeon).", "r²SCAN+rVV10 relaxation of a molecule in our DFT code, with the learned potential PET-MAD choosing the steps (5 atoms): 15 s on 8 vCPUs (AMD EPYC).", "r²SCAN+rVV10 single point of a molecule in our DFT code, with a search for lower electronic states (5 atoms): 13 s on 8 vCPUs (AMD EPYC).", "r²SCAN+rVV10 search for saddles and their ends in our DFT code, with the learned potential PET-MAD choosing the steps, 2 runs (129 atoms): 20,588 to 23,978 s each on 16 vCPUs (AMD EPYC, Intel Xeon).", "search for the lowest product with the learned potential PET-MAD and D3(BJ) (129 atoms): 603 s on 16 vCPUs (AMD EPYC).", "rev-vdW-DF2 single point of a molecule in our DFT code, with a search for lower electronic states (5 atoms): 54 s on 8 vCPUs (Intel Xeon).", "RPBE single point of a molecule in our DFT code, with a search for lower electronic states (5 atoms): 26 s on 8 vCPUs (Intel Xeon).", "HSE06-D3(BJ) single point of a molecule in our DFT code, with a search for lower electronic states (5 atoms): 25 s on 8 vCPUs (AMD EPYC 9755).", "ωB97M-V single point of a molecule in our DFT code, with a search for lower electronic states (5 atoms): 89 s on 8 vCPUs (AMD EPYC 9755).", "rev-vdW-DF2 single point in our DFT code, with a search for lower electronic states, 4 runs (124 to 129 atoms): 147 to 280 s each on 16 vCPUs (AMD EPYC, AMD EPYC 9755).", "RPBE single point in our DFT code, with a search for lower electronic states, 4 runs (124 to 129 atoms): 142 to 354 s each on 16 vCPUs (AMD EPYC, AMD EPYC 9755, Intel Xeon, Intel Xeon 6975P-C).", "a run of our DFT code that needed more memory, 3 runs (124 to 129 atoms): 432 to 1,515 s each on 16 vCPUs (AMD EPYC, Intel Xeon, Intel Xeon Platinum 8259CL).", "HSE06-D3(BJ) single point in our DFT code, with a search for lower electronic states (124 atoms): 2,508 s on 32 vCPUs (Intel Xeon).", "ωB97M-V single point in our DFT code, with a search for lower electronic states (124 atoms): 3,256 s on 32 vCPUs (AMD EPYC).", "HSE06-D3(BJ) single point in our DFT code, with a search for lower electronic states, 3 runs (129 atoms): 40 to 41 s each on one H100.", "ωB97M-V single point in our DFT code, with a search for lower electronic states, 3 runs (129 atoms): 118 to 123 s each on one H100.", "r²SCAN+rVV10 force constants by finite differences in our DFT code, 4 runs (124 to 129 atoms): 1,491 to 2,684 s each on 16 vCPUs (AMD EPYC, Intel Xeon).", "r²SCAN+rVV10 force constants by finite differences in our DFT code (5 atoms): 112 s on 8 vCPUs (AMD EPYC 9755)."]}